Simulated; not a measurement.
{"formula": "Ca2Mg12Ga7", "space_group": "P-3", "property": "orbital make-up of the electronic states", "method": {"name": "r²SCAN, with Löwdin's projections of the states", "program": "our DFT code", "known_error": "In our tests on 61 crystals, our DFT code and VASP agreed within 0.05 eV on a centre and 1 point on a share nine times in ten, but another choice of orbitals often changes a share by 10 to 60% of itself, and typically moves a centre by 0.1 eV, or by 0.3 for an early metal's d and 0.7 for a metal's p."}, "notes": ["Our DFT code projects the states on free atoms' orbitals, made orthogonal by Löwdin's method, and our own script averages over energy, so counts and shares are approximate.", "A shell's centre is the mean energy of the middle 80% of its filled states, over all its element's atoms, and its marks are the means around their 10% and 90% points. Its count includes its share of the bonds, so a formally empty shell has one too.", "Energies are from the Fermi level, and states are counted down to −17 eV. A shell may have gaps between its marks, so its centre is a mean and needn't be a level. Weight in a distant band can pull a mark far out, and the centre too.", "Densities of states are of both spins, and are converged to about 5%, except beside narrow peaks and in dips. Those at the Fermi level are averaged over about 0.1 eV, so beside a steep edge they take in its tail.", "The rest of the states lies in shells that aren't named, such as most elements' outer s, or in no orbital, as between the atoms. Most metals' empty p shells aren't projected on, so their neighbours' counts and shares take in part of that weight.", "The empty d shell of Ca is projected on for the shares, and not for the counts.", "The d shell of Ca is wide enough to take in part of the neighbours' states, so its weight at the Fermi level can be too high."], "structure": {"cell": {"a": 11.88, "c": 3.624}, "sites": [["Ca", "2d", "1/3", "2/3", 0.2423], ["Mg", "6g", 0.0637, 0.4428, 0.7484], ["Mg", "6g", 0.0977, 0.2518, 0.2485], ["Ga", "1a", 0, 0, 0], ["Ga", "6g", 0.1348, 0.7084, 0.7445]], "relaxed_in": "r²SCAN", "starting_structure": "a calculated one from the Alexandria database"}, "values": {"filled_shells": {"Ga 4s": {"electrons_per_atom": 1.6, "centre_eV": -6.23, "lower_mark_eV": -7.9, "upper_mark_eV": -2.5}, "Ga 4p": {"electrons_per_atom": 3.6, "centre_eV": -2.11, "lower_mark_eV": -4.6, "upper_mark_eV": -0.4}}, "states_at_the_fermi_level_per_eV_per_atom": 0.34, "mean_states_per_eV_per_atom_in_ranges_from_the_fermi_level": {"−1.5 to 0 eV": 0.41, "−0.3 to 0 eV": 0.35, "0 to 0.3 eV": 0.26, "0 to 1.5 eV": 0.33}, "shares_at_the_fermi_level_percent": {"Ga 4p": 69, "Ca 3d": 9, "Ga 4s": 3, "the rest": 19}, "states_at_the_fermi_level_per_eV_per_atom_of_its_element": {"Ca 3d": 0.31, "Ga 4s": 0.034, "Ga 4p": 0.71}}, "ground_state": {"method": "r²SCAN", "program": "our DFT code", "energy_above_hull_meV_per_atom": 14, "magnetic_order": "none"}, "notes_on_the_results": {"notes": ["Within 1.5 eV of the Fermi level the density of states, per eV and atom and averaged over about 0.1 eV, is highest (0.50) at −1.40 eV. Within 1.5 eV of the Fermi level it is lowest (0.21) at +0.35 eV."]}, "run_times": {"this_property": ["Our DFT code, r²SCAN single point with density of states, 2 runs (21 atoms, 160 k-points, 882-point k-mesh for the density of states): 59 to 64 s each on 16 vCPUs (AMD EPYC).", "Of these, the runs added for the analysis of the shells (methods run: r²SCAN) used 17 vCPU-minutes.", "Of these, the runs added for the analysis of the Fermi level (methods run: r²SCAN) used 16 vCPU-minutes.", "A calculation may also rest on runs that weren't added for it."]}}